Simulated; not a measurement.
{"formula": "TlCoSbCl6", "space_group": "P312", "property": "Bader charges", "method": {"name": "r²SCAN+U+rVV10 (U = 2.3 eV on Co), with Bader's analysis of the density", "program": "our DFT code", "known_error": "In our tests on over 100 crystals, our DFT code's and VASP's mean charges of an element differed by 0.01 e in the median, and by about 0.3 e at most, in perchlorates, where our DFT code's match a calculation with all the electrons."}, "notes": ["A Bader charge is not an oxidation state: in a salt it's usually smaller, and in an alloy it also counts how the atoms share the space.", "Our own script averages the atoms' charges, and gives any maximum of the density on a bond between two like atoms of a non-metal or metalloid to those atoms.", "The values leave out spin–orbit coupling.", "The remaining notes are on the crystal's structure and ground state.", "In our tests on five chlorides and bromides, the gap in r²SCAN with a U was up to 1.5 eV too narrow.", "r²SCAN+U+rVV10 can choose the wrong magnetic order, or give one to a crystal that really has none."], "caution": "The crystal's structure or ground state is in some doubt; see the notes after the results.", "values": {"mean_charges_e": {"Tl": 0.79, "Co": 1.28, "Sb": 1.71, "Cl": -0.63}, "mean_basin_volumes_Å3": {"Tl": 32.9, "Co": 10.7, "Sb": 18.7, "Cl": 31.8}}, "structure": {"cell": {"a": 6.645, "c": 6.861}, "sites": [["Tl", "1a", 0, 0, 0], ["Co", "1d", "1/3", "2/3", 0.5], ["Sb", "1f", "2/3", "1/3", 0.5], ["Cl", "6l", 0.0227, 0.3772, 0.7099]], "relaxed_in": "r²SCAN+U+rVV10 (U = 2.3 eV on Co)", "starting_structure": "a calculated one from the Alexandria database"}, "ground_state": {"method": "r²SCAN+U+rVV10", "program": "our DFT code", "energy_above_hull_meV_per_atom": 60, "magnetic_order": "ferromagnetic", "kind_of_order_is_decided_in_this_method": false}, "notes_on_the_results": {"notes": ["The basins leave out 4% of the cell, where the density is under 0.001 electrons per bohr³.", "The remaining notes are on the crystal's structure and ground state.", "The magnetic order is undecided, since the lowest states are too close to rank with confidence.", "The gap depends on the order: in r²SCAN+U+rVV10 and on the same k-points, another state, with opposed spins and no net moment, has a gap that is 0.06 eV wider."]}, "run_times": {"this_property": ["Our DFT code, r²SCAN+U+rVV10 single point with Bader charges (9 atoms, 192 k-points, spin-polarised): 32 s on 16 vCPUs (Intel Xeon)."]}}